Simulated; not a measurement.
{"formula": "Sr3Au2Sn3", "space_group": "Cmcm", "property": "optical response and colour of a metal", "method": {"name": "r²SCAN", "program": "dft", "known_error": "In our tests on 21 metals, its reflectance near 633 nm missed the measured one by 4 percentage points in the median, but by 19 to 28 in copper, TiN and AuAl₂, and in an earlier test by 38 in VN."}, "notes": ["The spectrum is that of independent particles, without local fields or spin–orbit coupling. The free electrons' damping isn't calculated, but taken as 0.1 eV. The transitions between bands are smeared by 0.1 eV, and their lifetimes, which would smooth peaks and dips, are left out.", "A reflectance is a flat surface's at normal incidence, and the colour is that of its mirror reflection in daylight. They and ε are means over polarisations. The film is free-standing and has that mean ε, and the sunlight is AM1.5G. The sphere is far smaller than the wavelength, and a value for a range is a mean over photon energy.", "r²SCAN puts the filled d bands of Au too high, so any transitions from them begin too low, in a true metal by some tenths of an eV.", "The lowest plasmon is taken as the first energy at which ε₁ rises through zero with an ε₂ under 2, or under 5 if that zero is sharp. The strongest peak of energy loss can lie far higher. Over 8 eV ε₁ often grazes zero, so the plasmon can be many eV wide, and another zero could have counted. Its energy hasn't been tested against measurement."], "values": {"unscreened_plasma_energy_of_free_electrons_eV": 3.02, "least_unscreened_plasma_energy_over_polarisations_eV": 2.49, "polarisation_of_plasmon_and_onset": "along a", "lowest_plasmon_eV": 11.69, "interband_onset_eV": null, "reflectance_percent": {"450 nm": 53, "550 nm": 49, "633 nm": 49, "650 nm": 49}, "permittivity_at_633_nm": {"ε1": 4.2, "ε2": 18}, "interband_ε2": {"0.5 eV": 25, "0.75 eV": 23, "1 eV": 13, "1.25 eV": 13, "1.5 eV": 15, "2 eV": 18, "3 eV": 11, "5 eV": 5.4}, "colour_CIELAB": {"L*": 76, "a*": 0, "b*": -3, "C*": 3}, "sunlight_absorbed_by_an_opaque_piece_percent": 51, "daylight_through_a_10_nm_film_percent": 25, "width_of_hyperbolic_range_eV": 0.0, "absorption_of_a_small_sphere_in_water_um2_per_um3": {"400 to 700 nm": 16, "700 to 1350 nm": 6.3}, "mean_interband_ε2_from_800_to_2500_nm": 17}, "structure": {"cell": {"a": 4.819, "b": 11.593, "c": 16.259}, "sites": [["Sr", "4c", 0, 0.1282, 0.25], ["Sr", "8f", 0, 0.4062, 0.1098], ["Au", "8f", 0, 0.3021, 0.6037], ["Sn", "4c", 0, 0.8318, 0.25], ["Sn", "8f", 0, 0.1201, 0.0354]], "relaxed_in": "r²SCAN", "starting_structure": "a calculated one from the Alexandria database"}, "ground_state": {"method": "r²SCAN", "program": "dft", "energy_above_hull_meV_per_atom": 33, "magnetic_order": "none"}, "notes_on_the_results": {"notes": ["The free electrons' plasma energy is 3.02 eV (3.8 along a, 2.5 along b and 2.5 along c). The plasmon is given for light polarised along a, where the crystal conducts best. That polarisation's ε₁ first rises through zero at 1.04 eV, but with an ε₂ of 12 that is too damped to count as a plasmon. The lowest zero that is sharp, or has little loss, is the plasmon at 11.69 eV.", "Up to 8 eV, the mean ε₂ of the transitions between bands has a local peak of 20 at 1.8 eV. For light polarised along a, the ε₂ of the transitions between bands is already over 1 at 0.3 eV, the lowest energy that is looked at, so no onset is given. A clear window, in which it stays under 1 just above the plasmon, is looked for only where the plasmon lies under 5 eV.", "At 633 nm, by axis, ε is 4.5 + 14i along a, 5.4 + 18i along b and 2.6 + 23i along c. Depending on the polarisation, it reflects 44% along a, 48% along b and 55% along c, a contrast of 11 points.", "The absorption of a small sphere of it in water has no strong, clear peak between 0.5 and 5 eV, but rises to 81 μm² per μm³ by 5 eV. The sphere's plasmon needs ε₁ near −3.5 and a small ε₂.", "From 2.77 eV to 3.36 eV, ε₁ is negative for one polarisation and positive for another, and that is the widest of several such stretches. But to count as hyperbolic it has to be larger in size than ε₂ in both, and no such range is 0.05 eV wide. Within that stretch it comes nearest at 3.16 eV, where ε is 1.8 + 12i along a, −4.7 + 10i along b and −0.93 + 11i along c."]}, "run_times": {"this_property": ["r²SCAN single point with independent-particle optics (16 atoms, 180 k-points, 265 bands, k·p interpolation between the k-points): 91 s on 16 vCPUs (AMD EPYC)."]}}